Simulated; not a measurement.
{"formula": "NaTaO2", "space_group": "P6_3/mmc", "property": "relaxed structure and formation energy", "method": {"name": "r²SCAN", "program": "dft", "known_error": "On oxides and halides in our tests, it missed measured formation enthalpies by 0.07 eV per atom and volumes by 1% on average. Its competing phases and elements may have used any of our builds. Put on one zero, their energies agreed within 0.13 meV per atom in nine of ten, but about one magnetic run in fifty ended in another state."}, "notes": ["A learned potential took the relaxation's first steps, and DFT finished it. No distortion of lower symmetry was looked for, except any that an order of spins or orbitals brings, so the crystal may be unstable against one.", "The values with spin–orbit coupling rest on a further run, with no atom moved. All the others leave it out.", "The hull is built from a list of measured and predicted phases of these elements, in the same method. Most of those were relaxed by a learned potential and then loosely by DFT, which in a few left the potential's cell as it was.", "In our tests the cohesive energies of 22 transition metals missed by 0.4 eV per atom on average, and a compound carries its elements' errors in proportion.", "The formation energy is relative to bcc Na, bcc Ta and O₂ molecules.", "Our list of phases has no other structure of this formula, so none was compared.", "The gap in r²SCAN is typically 20 to 30% too narrow, by our tests."], "structure": {"cell": {"a": 2.941, "c": 11.56}, "sites": [["Na", "2a", 0, 0, 0], ["Ta", "2c", "1/3", "2/3", 0.25], ["O", "4f", "1/3", "2/3", 0.6364]], "relaxed_in": "r²SCAN", "before_relaxation": {"source": "a calculated one from the Alexandria database", "space_group": "P6_3/mmc", "cell": {"a": 2.97, "c": 11.72}, "sites": [["Na", "2a", 0, 0, 0], ["Ta", "2c", "1/3", "2/3", 0.25], ["O", "4f", "1/3", "2/3", 0.6371]]}}, "values": {"formation_energy_eV_per_atom": -2.441, "energy_above_hull_meV_per_atom": 17, "cohesive_energy_eV_per_atom": 6.12, "band_gap_eV": 1.83, "gap_is_direct": false, "least_direct_gap_eV": 1.92, "density_g_per_cm3": 9.05, "volume_Å3_per_atom": 10.83, "magnetic_order": "none", "formation_energy_with_spin_orbit_eV_per_atom": -2.435, "band_gap_with_spin_orbit_eV": 1.76, "least_direct_gap_with_spin_orbit_eV": 1.89, "dimensions_of_bonding": 3, "is_polar": false, "nearest_neighbours_Å": {"Ta–O": 2.15, "Na–O": 2.32}, "neighbours": {"Na": "6 O at 2.32 Å [NaO₆ octahedron, angles 79 to 101°]", "Ta": "6 O at 2.15 Å and 6 Ta at 2.94 Å [TaO₆ trigonal prism]", "O": "3 Ta at 2.15 Å and 3 Na at 2.32 Å"}, "shortest_distances_of_other_pairs_Å": {"Na–Na": 2.94, "Na–Ta": 3.35}, "lowest_mixture_of_other_formulas": [{"formula": "NaTaO3", "space_group": "Pnma", "share_of_atoms": 0.5, "formation_energy_eV_per_atom": -2.898, "structure_is_from": "the Materials Project"}, {"formula": "Na3TaO4", "space_group": "C2/m", "share_of_atoms": 0.4, "formation_energy_eV_per_atom": -2.521, "structure_is_by_analogy": true}, {"formula": "Ta", "space_group": "P-42_1m", "share_of_atoms": 0.1, "formation_energy_eV_per_atom": -0.01, "lies_below_the_elements_reference": true, "structure_is_from": "the Materials Project"}], "energy_above_that_mixture_meV_per_atom": 17}, "notes_on_the_results": {"notes": ["Through its 6 O, Na shares edges with 6 Na and 6 Ta, and corners with 6 Ta. Through its 6 O, Ta shares edges with 6 Na and 6 Ta, and corners with 6 Na.", "The relaxed crystal is itself among the listed phases, one built by analogy with a form of NaNbO₂.", "No moments survive from a start with parallel spins.", "The band gap is indirect, from Γ to a point near k = (0.07, 0.05, 0). At their nearest, the two edges' k-points lie 0.26 Å⁻¹ apart. The least direct gap lies at Γ. Here k is in the reciprocal axes of the conventional cell."]}, "run_times": {"relaxation_and_ground_state": ["The learned potential PET-MAD, first guess at the structure, which DFT may not use (8 atoms): 8 s on 4 vCPUs (AMD EPYC).", "r²SCAN single point, 3 runs (8 atoms): from 7 s (98 k-points) to 10 s (676 k-points) on 4 vCPUs (Intel Xeon), summing to 26 s.", "r²SCAN relaxation (8 atoms, 128 k-points, 6 steps): 8 s on 4 vCPUs (Intel Xeon).", "r²SCAN single point with band energies, 2 runs (8 atoms, 128 k-points): 8 s (bands at 11 k-points) and 10 s (bands at 79 k-points) on 4 vCPUs (Intel Xeon).", "r²SCAN+SOC single point with band energies (8 atoms, 98 k-points, bands at 10 k-points): 13 s on 4 vCPUs (Intel Xeon).", "Together these used 4.9 vCPU-minutes."]}}